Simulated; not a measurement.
{"formula": "CaSiO3", "space_group": "C2/c", "property": "spin–orbit splittings at the band edges", "method": {"name": "r²SCAN with spin–orbit coupling", "program": "dft", "known_error": "In our tests on 11 semiconductors with no atom heavier than tellurium, r²SCAN's split-off energies were typically 5% under the measured ones (in Carrier and Wei, arXiv:cond-mat/0403409), while its gaps are usually too narrow, and its spin splittings have had only one test against measurement (Sakano et al., arXiv:1205.3005)."}, "notes": ["The bands, and so the gap, were made self-consistent with spin–orbit coupling, with no atom moved.", "The crystal has an inversion, which with time reversal keeps every level twofold, so no band's spins are split.", "Coordinates of k are in the reciprocal axes of the conventional cell.", "The remaining notes are on the crystal's structure and ground state.", "A real form can lie above another if it is made at high pressure or temperature. DFT can also misrank two forms, as r²SCAN puts rutile above anatase, and hcp Co above bcc.", "The gap in r²SCAN is typically 20 to 30% too narrow, by our tests."], "caution": "The crystal's structure or ground state is in some doubt; see the notes after the results.", "values": {"r²SCAN_gap_without_the_coupling_eV": 5.45, "r²SCAN_gap_with_the_coupling_eV": 5.45, "valence_top_at": "near k = (0.12, 0, 0.27)", "conduction_bottom_at": "Γ", "valence_spin_splitting_meV": 0, "valence_spin_splitting_coefficient_α_eV_Å": 0, "conduction_spin_splitting_meV": 0, "conduction_spin_splitting_coefficient_α_eV_Å": 0}, "structure": {"cell": {"a": 11.806, "b": 6.846, "c": 10.513, "beta": 111.26}, "sites": [["Ca", "4c", 0.25, 0.25, 0], ["Ca", "8f", 0.0869, 0.2406, 0.499], ["Si", "4e", 0, 0.8407, 0.25], ["Si", "8f", 0.1281, 0.4528, 0.2447], ["O", "4e", 0, 0.358, 0.25], ["O", "8f", 0.0499, 0.0558, 0.8948], ["O", "8f", 0.1116, 0.3061, 0.7478], ["O", "8f", 0.1277, 0.4044, 0.096], ["O", "8f", 0.2293, 0.3989, 0.3877]], "relaxed_in": "r²SCAN", "starting_structure": "a measured one from the Crystallography Open Database"}, "ground_state": {"method": "r²SCAN", "program": "dft", "energy_above_hull_meV_per_atom": 17, "magnetic_order": "none"}, "notes_on_the_results": {"notes": ["Without the coupling, neither edge is a threefold level that lies clear of the other bands, so no split-off energy is given.", "The remaining notes are on the crystal's structure and ground state.", "The crystal lies 17 meV per atom above another structure of this formula, a measured one (COD 9005777) in space group P-1."]}, "run_times": {"this_property": ["r²SCAN+SOC single point with band energies (30 atoms, 24 k-points, with a search for the band edges): 8.4 min on 16 vCPUs (AMD EPYC)."]}}